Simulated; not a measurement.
{"formula": "Ni2VGa", "space_group": "Fm-3m", "property": "relaxed structure and ground state", "method": {"name": "AM05", "program": "VASP 6.6.1", "in_general": "The crystal is relaxed with density functional theory in VASP, a plane-wave PAW code, using AM05, a GGA functional, with spin. DFT starts from a learned potential's guess (PET-MAD or PET-OMat) where that lies near the starting structure, and from the starting structure too where the guess goes far. A few collinear magnetic orders are tried wherever a moment survives, and the relaxation keeps the starting symmetry unless such an order lowers it. All this is at 0 K, for perfectly ordered crystals, without zero-point energy, spin–orbit coupling, a Hubbard U or long-range dispersion forces. VASP gives the energies, forces and stresses, and our own optimiser moves the atoms and the cell, with the stress corrected for the finite cutoff."}, "structure": {"cell": {"a": 5.72}, "sites": [["Ni", "8c", 0.25, 0.25, 0.25], ["V", "4a", 0, 0, 0], ["Ga", "4b", 0.5, 0.5, 0.5]], "relaxed_in": "AM05", "starting_structure": "a measured one from the Crystallography Open Database", "before_relaxation": {"space_group": "Fm-3m", "cell": {"a": 5.806}, "sites": [["Ni", "8c", 0.25, 0.25, 0.25], ["V", "4a", 0, 0, 0], ["Ga", "4b", 0.5, 0.5, 0.5]]}}, "values": {"volume_Å3_per_atom": 11.7, "density_g_per_cm3": 8.45, "formation_energy_eV_per_atom": -0.326, "band_gap_eV": 0.0, "magnetic_order": "none"}, "measured": ["Measured at an unlisted temperature: a = 5.806 Å (Dopovidi Akademii Nauk Ukrains'koi RSR, page 1329, 1962; COD 1522462). The relaxed volume is 4.4% smaller."], "notes_on_the_results": {"notes": ["Relaxed Ni₂VGa: space group Fm-3m, 4 atoms in the primitive cell, 11.70 Å³ per atom, 8.45 g/cm³", "Neighbours: Ni has 4 V at 2.48 Å, 4 Ga at 2.48 Å and 6 Ni at 2.86 Å. V has 8 Ni at 2.48 Å and 6 Ga at 2.86 Å. Ga has 8 Ni at 2.48 Å and 6 V at 2.86 Å.", "Formation energy: −0.326 eV per atom, from ferromagnetic fcc Ni (space group Fm-3m), bcc V (space group Im-3m) and α-Ga (space group Cmce).", "Magnetism: no moments. No lower state came from starting with parallel spins.", "Band gap (AM05): none, so it is a metal. The density of states at the Fermi level, averaged over about 0.1 eV, is 0.85 per eV per atom."]}, "run_times": {"this_calculation": ["VASP, AM05 single point, 3 runs (4 atoms, light settings): from 22 s (5×5×5 k-mesh, spin-polarised) to 28 s (8×8×8 k-mesh, spin-polarised) on 16 vCPUs, summing to 73 s.", "The learned potential PET-OMat, finite-difference Hessian to precondition DFT's relaxation, 2 runs (4 atoms): 8 s each on 4 vCPUs (Intel Xeon).", "VASP, AM05 relaxation, 2 runs (4 atoms, 3 steps): 54 s (432 k-points) and 60 s (13×13×13 k-mesh) on 16 vCPUs.", "VASP, AM05 single point with band energies (4 atoms, 1,024 k-points, bands at 96 k-points): 52 s on 16 vCPUs (AMD EPYC).", "Together these used 65 vCPU-minutes."]}}